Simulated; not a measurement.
{"formula": "Sr3(PO4)2", "space_group": "R-3m", "property": "point defect", "of": {"defect": "interstitial Sr"}, "method": {"name": "r²SCAN supercell at one k-point, searched from several starting structures in PBEsol, corrected for its size, and set against HSE06's band edges", "program": "VASP 6.6.1, with our DFT code for the band edges and the permittivity, and pydefect 0.10.1 for the correction", "known_error": "This sort of defect wasn't checked systematically, but donors' levels deeper than 0.1 eV were 0.4 eV from measured ones on average, and anion vacancies' 0.6 eV; formation energies were 0.5 eV off for Schottky and Frenkel pairs, nearly all in halides, and a like calculation of neutral oxygen vacancies was 0.8 eV off."}, "notes": ["Charges from +2 to −2 were calculated, in a supercell of 78 atoms whose images lie 10.6 Å apart. There, at one mean-value k-point, away from Γ, VASP relaxed twelve defect structures with PBEsol, and then, with r²SCAN, the best at each charge that the defect held. A relaxation stops, often at its first step in the second functional, once it is predicted to gain under 4 meV more in the first or 8 meV in the second, and that gain is counted. One that runs out of steps may have up to 50 meV left. The size correction (after Kumagai and Oba) uses a static permittivity of 8.3 to 19.8 by axis.", "Each charge's spin was chosen at a k-point that splits degenerate levels, and in PBEsol unless another came close there, so a higher one may be the true one. Only its likeliest places were calculated, so a lower one may have been missed. Only the nearest neighbours are listed, so longer bonds may be left out.", "The remaining notes are on the crystal's structure and ground state.", "The gap in r²SCAN is typically 20 to 30% too narrow, by our tests."], "caution": "Some of these results are doubtful; see the notes after them.", "structure": {"cell": {"a": 5.391, "c": 19.821}, "sites": [["Sr", "3a", 0, 0, 0], ["Sr", "6c", 0, 0, 0.2066], ["P", "6c", 0, 0, 0.4067], ["O", "6c", 0, 0, 0.3294], ["O", "18h", 0.156, 0.844, 0.5668]], "relaxed_in": "r²SCAN", "starting_structure": "a measured one from the Crystallography Open Database"}, "values": {"stable_charges": null, "transition_levels": null, "formation_energy_with_fermi_level_at_valence_band_top_eV": null, "formation_energy_with_fermi_level_in_mid_gap_eV": null}, "ground_state": {"method": "r²SCAN", "program": "our DFT code", "energy_above_hull_meV_per_atom": 0, "magnetic_order": "none"}, "notes_on_the_results": {"notes": ["The band edges are HSE06's, by our DFT code, 7.4 eV apart. Aligned by the mean electrostatic potential, HSE06's valence-band top lies 0.83 eV below r²SCAN's, and its conduction-band bottom 0.17 eV above r²SCAN's, whose gap is 6.44 eV with the supercell's settings. Unless it is said below, a deep level stays put while those edges move, so its depth changes by that edge's shift.", "The defect's levels aren't settled, since at a charge of 0 a run didn't finish or didn't settle, and at a charge of −2 the whole cell rearranged. Started from the same rearrangement, the perfect supercell gains nothing that matters in PBEsol, so the rearrangement is the defect's own, and reaches too far for this cell.", "The study goes on without counting those runs of the defect, so none of the numbers below is settled. As the Fermi level rises through the gap, the defect's charge goes from +2 to +1, then −1, then −2. (+2/+1) lies 5.97 eV above the valence-band top and 1.47 eV below the conduction-band bottom. (+1/−1) lies 6.78 eV above the valence-band top and 0.66 eV below the conduction-band bottom. It takes more than one electron at once (negative U), and there the charge 0 lies 0.33 eV higher. (−1/−2) lies 7.19 eV above the valence-band top and 0.24 eV below the conduction-band bottom.", "At a charge of +2, it has 6 O at 2.26 to 2.63 Å and 1 Sr at 2.65 Å, and one Sr atom has moved 1.3 Å away from it. At a charge of +1, with one unpaired electron and 76% of the atoms' spin on two Sr, it has 6 O at 2.31 to 2.62 Å, 1 Sr at 2.57 Å and 1 P at 2.80 Å, and one Sr atom has moved 1.3 Å away from it. At a charge of −1, with one unpaired electron and 73% of the atoms' spin on three Sr, it has 6 O at 2.42 to 2.65 Å and 2 P at 2.63 Å, and 6 O atoms have moved 0.9 to 1.1 Å off their sites. At a charge of −2, with two unpaired electrons and 74% of the atoms' spin on five Sr, it has 6 O at 2.42 to 2.73 Å and 2 P at 2.63 to 2.69 Å, and 3 O atoms have moved 1.3 to 1.7 Å off their sites.", "Formation energy, not settled: 5.10 eV with the Fermi level in mid-gap (−2.34 eV at the valence-band top and 9.50 eV at the conduction-band bottom), under the conditions of growth that favour the defect most, with a chemical potential, counted from the element at 0 K, of −1.64 eV for Sr, in equilibrium with solid SrO from the Materials Project and solid SrP from the Materials Project. Under the conditions that favour it least, it costs 5.10 eV more. Where the energy is below zero, the defect would form until it had moved the Fermi level.", "At a charge of +1 the defect can capture a hole from the valence-band top, which frees 5.97 eV. Its luminescence isn't settled, since its levels aren't, so these numbers are only for information. The atoms then move, by 2.5 amu^½ Å in mass-weighted distance, and give 0.77 eV to phonons, so the emission peaks at 5.20 eV. Of that relaxation, 0.42 eV is the correction for the cell's size, mostly for the ions' polarisation beyond it. The motion and its forces are only those within the cell. By the forces that set off that motion, the phonons' mean energy is 71 meV, and so the Huang–Rhys factor is 11. That makes the band 0.55 eV wide at half its height in the cold, and 0.59 eV at 300 K. The two states' parabolas cross 8.8 eV up, which is the classical barrier to capture without light. Any error in HSE06's gap passes into these energies.", "At a charge of 0 and −2 at least one starting structure didn't settle, or rearranged the whole cell, and is left out. That near the conduction-band bottom, and at so high a charge, (−1/−2) may not lie in the gap at all, given the error of the correction for the cell's size. At a charge of −1 or −2 the defect has more electrons than its kind usually holds. The extra electrons may be trapped on the host's atoms beside it, and no run shows whether they would be lower if trapped far away.", "These further numbers aren't settled. Another state at a charge of −2 isn't counted, since the whole cell rearranged. If it is counted, then by r²SCAN's own states, at +2, +1, 0, −1 and −2, (+2/−2) lies 1.50 eV below the conduction-band bottom."]}, "run_times": {"this_property": ["Our DFT code, r²SCAN single point (13 atoms, 108 k-points): 6 s on 4 vCPUs (AMD EPYC).", "Our DFT code, HSE06 single point with band energies (13 atoms, 36 k-points, bands at 3 k-points): 30 s on 16 vCPUs (AMD EPYC).", "Our DFT code, r²SCAN single point with band energies (13 atoms, 128 k-points, bands at 4 k-points): 10 s on 4 vCPUs (AMD EPYC).", "Our DFT code, r²SCAN DFPT Γ-point phonons, permittivity and Born charges with their ground state (13 atoms, 108 k-points, further k-points of its own for the field's response): 18 s on 16 vCPUs (AMD EPYC).", "pydefect, finite-size charge corrections, 17 runs: 2 to 4 s each on 4 vCPUs (AMD EPYC), summing to 46 s.", "Its runs, timed or not, include those on the perfect crystal, and any on an element, but not those behind its hull of competing phases."]}}